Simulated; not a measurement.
{"formula": "Ca2Mg3Au4", "space_group": "P2_1/c", "property": "plasma frequency and Fermi velocity", "method": {"name": "r²SCAN", "program": "The DFT code and BoltzTraP2 26.3.1", "known_error": "In our tests on 28 metals, its plasma frequencies missed the measured ones by 13% in the median and were mostly too high, most of all in the magnets Fe and FeSn, at 1.7 and 2.6 times the measured."}, "notes": ["BoltzTraP2 interpolated the bands from 3248 irreducible k-points. The sums over the Fermi surface are at 300 K, without spin–orbit coupling. The plasma frequency is Drude's, unscreened. All electrons are taken to have one mean free path λ, which isn't calculated. Correlations that make electrons heavier are left out."], "values": {"plasma_frequency_eV": 4.05, "rms_fermi_velocity_1e5_m_per_s": 5.93, "resistivity_times_mean_free_path_1e-16_ohm_m2": 18.9, "lowest_plasma_frequency_eV": 3.64, "highest_plasma_frequency_eV": 4.28, "resistivity_times_mean_free_path_along_best_axis_1e-16_ohm_m2": 16.7, "resistivity_times_mean_free_path_along_worst_axis_1e-16_ohm_m2": 23.6}, "structure": {"cell": {"a": 7.438, "b": 7.438, "c": 7.446, "beta": 110.24}, "sites": [["Ca", "4e", 0.3114, 0.1723, 0.4437], ["Mg", "2a", 0, 0, 0], ["Mg", "4e", 0.2485, 0.663, 0.2521], ["Au", "4e", 0.0012, 0.6355, 0.8653], ["Au", "4e", 0.416, 0.5455, 0.6441]], "relaxed_in": "r²SCAN", "starting_structure": "a calculated one from the Alexandria database"}, "ground_state": {"method": "r²SCAN", "program": "dft", "energy_above_hull_meV_per_atom": 0, "magnetic_order": "none"}, "notes_on_the_results": {"notes": ["The plasma frequency is 4.28 eV at 5° from [10−1], 4.20 along b and 3.64 at 5° from [101], with a root mean square of 4.05. On their own k-mesh, these sums have 0.38 states per eV and atom at the Fermi level.", "The resistivity times λ is 16.7 × 10⁻¹⁶ Ω m² at 4° from [10−1], 17.8 along b and 23.6 at 4° from [101], with a harmonic mean of 18.9."]}, "run_times": {"this_property": ["r²SCAN single point with band energies, 14 runs (18 atoms, 128 k-points): from 20 s (bands at 63 k-points) to 67 s (bands at 429 k-points) on 16 vCPUs, summing to 11 min.", "BoltzTraP2, band interpolation and Boltzmann transport, 4 runs (18 atoms, 9 bands): from 3 s (63 irreducible k-points) to 9 s (1,180 irreducible k-points) on 4 vCPUs (Intel Xeon), summing to 22 s.", "BoltzTraP2, band interpolation and Boltzmann transport (18 atoms, 9 bands, 3,248 irreducible k-points): 25 s on 32 vCPUs (AMD EPYC).", "Together these used 3.1 vCPU-hours."]}}